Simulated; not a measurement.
{"property": "XPS core-level shifts at a defect", "host": "crystalline InGaZnO₄, with Ga and Zn ordered in rows", "formula": "InGaZnO4", "space_group": "P2/m", "defect": "Ag on a site of Ga", "symbol": "Ag_Ga(-2)", "charge": -2, "series": ["Core-level shifts of the host's atoms around a guest on a site of Ga in crystalline InGaZnO₄, with Ga and Zn ordered in rows"], "method": "Every value is calculated by DFT, and not measured, in the plane-wave PAW program VASP 6.6.1. The cell has 168 sites, on a lattice from r²SCAN in our DFT code, with one mean-value k-point, a cutoff of 410 eV, a finer grid for the density than usual and the PAW files Ag, Ga_d_GW, In_d, O and Zn. The start is the lowest state of this charge in an earlier search of many sites, shapes and spins, in r²SCAN and HSE06. Its relaxation is in the meta-GGA r²SCAN, as a closed shell. That state's bonds, charges and core levels are used to choose at most three atoms, within 5.5 Å of the defect. On that structure, r²SCAN, the screened hybrid HSE06 and the GGA PBEsol give each one's binding energy as the difference of two total energies (ΔSCF), without and with a whole core hole. Its electron leaves the cell, the valence electrons relax, and the atoms and the other core electrons are held. The hole has no spin, and there is no spin–orbit coupling. Such an energy holds a constant of the PAW file, so only its shift is given, from a reference in the same supercell. Our own code aligns each cell with the perfect one by its far atoms' core levels, and takes out the potential of a charged defect's images, as Kumagai and Oba's point charges (Phys. Rev. B 89, 195205) in the crystal's calculated static permittivity. Bader charges are from critic2, with the smooth valence density summed in the whole density's basins, so they can differ from all-electron ones. The warm-ups start from neutral atoms' density, which in a charged cell draws a harmless warning from VASP's mixer (BRMIX).", "definitions": "A positive shift is to a higher binding energy. It's that between two peaks of one sample, with one Fermi level, in the limit of few defects. A defect that moves the Fermi level also moves all the peaks together, which isn't counted. A charged defect's own potential is counted, with no screening by free carriers or by a nearby defect of the other sign. The initial-state part is from the Kohn–Sham core level in the ground state, and the screening part is the rest, which is negative where the electrons screen the hole better than at the reference. The final state is the one that an SCF with a closed shell reached, and there are no satellites, widths or intensities. Few atoms lie beside a dilute defect, so a shift doesn't show that its peak could be seen. A small v is a vacancy.", "lab_check": "This method missed its lab check, whose mark was a mean miss of 25%. On 36 shifts of a host's atom with one or two known bonds changed, r²SCAN's mean miss was 0.63 eV, or 56% of the measured shifts' mean size (59% in HSE06 and 52% in PBEsol). Of the 34 that were measured at 0.3 eV or more, it gave 33 the right sign and 1 almost no shift, but it gave the smaller shift of Si–H in silicon the wrong sign. All are lines of O, C, Si, Ge or As, so no metal's line was checked, and none was measured at a lone defect in a bulk crystal. They are of the same bond at a surface, at an interface or in a film, where its strain, screening and charge differ. Our shift was too large in 13 of the 14 where our defect was charged (mostly O–H), and too small in 15 of the 22 where it was neutral. On 6 shifts between two forms of a guest, mostly in heavily doped or implanted samples, r²SCAN's mean miss was 2.55 eV (89%), with every sign right. Most of that miss is from two shifts in SiO₂ between forms of opposite charge, which it made about 2.5 times too large.", "known_error": "In our tests in r²SCAN, a cell about twice as large moved 35 shifts at 16 charged defects by a mean 0.02 eV (1.5% of their mean size) and at most 0.08, and 12 shifts at 6 neutral ones by a mean 0.04 eV (6%) and at most 0.15, at a deep defect in silicon. A cutoff of 600 eV with harder PAW files for the light elements moved 20 shifts by a mean 0.01 eV (0.7%). Like atoms' core levels in the perfect cells differ by up to 0.04 eV, and mostly by under 0.01, so a shift of under 0.1 eV means little. Searching 47 defects again, with three times the random moves, found a state that was over 0.1 eV lower at 5 of their 154 stable charges (3%), all in oxides.", "notes": ["Ag's own line isn't given, as this defect is the reference for Ag's other forms in this crystal."], "lines": [{"line": "O 1s", "atom": "O4", "which": "the O whose bonds the defect changes most, or one of several such, which is on or near a site of its own, 2.3 Å from the nearest part of the defect", "neighbours_in_r²SCAN": "1 Ga at 1.81 Å, 2 Zn at 1.90 to 2.05 Å and 1 Ag at 2.29 Å", "Bader_charge_in_r²SCAN_e": -1.27, "against": "the line of O on the same kind of site in the perfect crystal", "shift_eV": {"r²SCAN": -1.51, "HSE06": -1.55, "PBEsol": -1.4}, "shift_from_the_mean_line_of_all_its_sites_eV": {"r²SCAN": -1.24, "HSE06": -1.28, "PBEsol": -1.13}, "agreement_between_methods": "The three methods agree on the sign. They span 0.15 eV, or 10% of their mean size.", "parts_in_r²SCAN_eV": {"initial_state": -1.4, "screening": -0.11}, "alignment_and_images_included_in_r²SCAN_eV": -0.53, "reference_sites_in_r²SCAN": [{"share": 0.25, "neighbours": "2 Ga at 1.88 to 2.15 Å and 2 Zn at 1.97 to 1.98 Å", "Bader_charge_e": -1.3, "shift_from_the_mean_eV": 0.07}, {"is_this_atom's": true, "share": 0.25, "neighbours": "2 Ga at 1.89 to 1.90 Å and 2 Zn at 1.99 to 2.34 Å", "Bader_charge_e": -1.3, "shift_from_the_mean_eV": 0.27}, {"share": 0.25, "neighbours": "1 Zn at 1.98 Å and 3 In at 2.15 to 2.17 Å", "Bader_charge_e": -1.28, "shift_from_the_mean_eV": -0.24}, {"share": 0.25, "neighbours": "1 Ga at 1.94 Å and 3 In at 2.21 to 2.23 Å", "Bader_charge_e": -1.3, "shift_from_the_mean_eV": -0.1}]}, {"line": "Zn 2p", "atom": "Zn8", "which": "the Zn whose bonds the defect changes most, or one of several such, which is on or near a site of its own, 3.1 Å from the nearest part of the defect", "neighbours_in_r²SCAN": "5 O at 1.98 to 2.06 Å", "Bader_charge_in_r²SCAN_e": 1.34, "against": "the line of Zn in the perfect crystal", "shift_eV": {"r²SCAN": -0.99, "HSE06": -1.04, "PBEsol": -0.95}, "agreement_between_methods": "The three methods agree on the sign. They span 0.09 eV, or 9% of their mean size.", "parts_in_r²SCAN_eV": {"initial_state": -0.99, "screening": 0.0}, "alignment_and_images_included_in_r²SCAN_eV": -0.52, "reference_sites_in_r²SCAN": [{"neighbours": "5 O at 1.97 to 2.34 Å", "Bader_charge_e": 1.33}]}, {"line": "Ga 2p", "atom": "Ga9", "which": "of the Ga at and around the defect, the one with the largest initial-state shift, which is on or near a site of its own, 3.2 Å from the nearest part of the defect", "neighbours_in_r²SCAN": "5 O at 1.87 to 1.99 Å", "Bader_charge_in_r²SCAN_e": 1.93, "against": "the line of Ga in the perfect crystal", "shift_eV": {"r²SCAN": -1.08, "HSE06": -1.11, "PBEsol": -1.02}, "agreement_between_methods": "The three methods agree on the sign. They span 0.09 eV, or 8% of their mean size.", "parts_in_r²SCAN_eV": {"initial_state": -1.06, "screening": -0.02}, "alignment_and_images_included_in_r²SCAN_eV": -0.52, "reference_sites_in_r²SCAN": [{"neighbours": "5 O at 1.88 to 2.15 Å", "Bader_charge_e": 1.93}]}], "structure_in_r²SCAN": {"shape": "One Ag lies on a 5-fold site of Ga, with 5 O at 2.21 to 2.59 Å.", "largest_force_eV_per_Å": 0.03, "triplet_above_the_closed_shell_at_this_structure_and_k_point_eV": 1.78, "nearest_and_most_shifted_atoms": {"columns": "atom, x, y and z (Å from the defect's middle), Bader charge (e), and initial-state shift (eV; Ga 2p, In 3d, O 1s and Zn 2p) from its own site in the perfect crystal, or for one of the defect's own atoms from its reference", "rows": ["Ag1 0.000 0.000 0.000 +0.59 –", "O2 0.039 0.040 2.205 -1.25 -1.09", "O3 0.095 -2.237 -0.461 -1.27 -1.39", "O4 -1.892 1.206 -0.445 -1.27 -1.40", "O5 1.944 1.126 -0.550 -1.26 -1.38", "O6 0.121 0.077 -2.586 -1.30 -1.23", "Zn7 -1.621 1.007 -2.472 +1.35 -0.97", "Zn8 0.059 -1.897 -2.481 +1.34 -0.99", "Ga9 1.734 1.007 -2.456 +1.93 -1.06", "Zn10 -1.635 -2.834 0.053 +1.32 -0.77", "Zn11 -3.282 0.016 0.058 +1.32 -0.77", "Ga12 1.734 -2.867 -0.024 +1.91 -0.82", "Zn13 3.356 0.021 0.061 +1.31 -0.73", "Ga14 -1.623 2.949 -0.027 +1.91 -0.83", "Zn15 1.701 2.905 0.061 +1.32 -0.75", "In16 0.053 -1.859 3.112 +1.93 -0.63", "O17 1.826 -2.854 -2.338 -1.31 -1.03"]}, "primitive_cell_Å": ["6.6346 0.0248 0.0275", "-1.6479 2.8543 0.0000", "1.6985 0.9806 8.6074"], "supercell_matrix": [[-2, -3, 1], [0, 3, -1], [-1, -3, -1]], "nearest_image_Å": 13.2}, "run_times": ["r²SCAN relaxation in VASP, with core levels and a triplet's single point (168 atoms): 1,605 s on 16 vCPUs (Intel Xeon).", "r²SCAN relaxation of the perfect cell in VASP, with core levels (168 atoms): 1,183 s on 16 vCPUs (AMD EPYC).", "r²SCAN single point in VASP, and its Bader charges in critic2, 2 runs (168 atoms): 760 to 1,160 s each on 16 vCPUs (AMD EPYC, Intel Xeon).", "r²SCAN single points without a core hole and with each, in VASP, from a semilocal warm-up, 4 runs (168 atoms): 829 to 2,532 s each on 16 vCPUs (AMD EPYC, Intel Xeon).", "HSE06 single point without a core hole, in VASP, from a semilocal warm-up, 2 runs (168 atoms): 3,777 to 4,135 s each on 16 vCPUs (AMD EPYC).", "HSE06 single point with a core hole, in VASP, from a semilocal warm-up, 9 runs (168 atoms): 2,747 to 3,786 s each on 16 vCPUs (AMD EPYC, Intel Xeon).", "PBEsol single points without a core hole and with each, in VASP, from a semilocal warm-up, 4 runs (168 atoms): 487 to 3,202 s each on 16 vCPUs (AMD EPYC, Intel Xeon).", "PBEsol single point without a core hole, in VASP, from a semilocal warm-up (168 atoms): 293 s on 16 vCPUs (AMD EPYC)."]}